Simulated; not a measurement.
{"formula": "Pt9In2Sb", "space_group": "P4/mmm", "property": "relaxed structure and formation energy", "method": {"name": "r²SCAN", "program": "our DFT code", "known_error": "On alloys and other crystals with few anions or none in our tests, it missed measured formation enthalpies by 0.05 eV per atom and volumes by 1.5% on average. Its competing phases and elements may have used any of our builds. Put on one zero, their energies agreed within 0.13 meV per atom in nine of ten, but about one magnetic run in fifty ended in another state."}, "notes": ["A learned potential took the relaxation's first steps, and DFT finished it. No distortion of lower symmetry was looked for, except any that an order of spins or orbitals brings, so the crystal may be unstable against one.", "The values with spin–orbit coupling rest on a further run, with no atom moved. All the others leave it out. In our tests on six compounds, our DFT code and VASP differed by 0.01 eV per atom on average in the coupling's effect on the formation energy.", "The hull is built from a list of measured and predicted phases of these elements, in the same method. Most of those were relaxed by a learned potential and then loosely by DFT, which in a few left the potential's cell as it was.", "In our tests the cohesive energies of 22 transition metals missed by 0.4 eV per atom on average, and a compound carries its elements' errors in proportion.", "The states at the Fermi level are averaged over about 0.1 eV.", "A label such as Pt1 counts that element's sites, in the structure's order.", "The formation energy is relative to fcc Pt, tetragonal In and rhombohedral Sb.", "Our list of phases has no other structure of this formula, so none was compared."], "structure": {"cell": {"a": 4.023, "c": 12.075}, "sites": [["Pt", "1a", 0, 0, 0], ["Pt", "2e", 0, 0.5, 0.5], ["Pt", "2g", 0, 0, 0.3331], ["Pt", "4i", 0, 0.5, 0.1673], ["In", "2h", 0.5, 0.5, 0.3369], ["Sb", "1c", 0.5, 0.5, 0]], "relaxed_in": "r²SCAN", "before_relaxation": {"source": "a calculated one from the Alexandria database", "space_group": "P4/mmm", "cell": {"a": 4.056, "c": 12.187}, "sites": [["Pt", "1a", 0, 0, 0], ["Pt", "2e", 0, 0.5, 0.5], ["Pt", "2g", 0, 0, 0.3328], ["Pt", "4i", 0, 0.5, 0.1672], ["In", "2h", 0.5, 0.5, 0.3368], ["Sb", "1c", 0.5, 0.5, 0]]}}, "values": {"formation_energy_eV_per_atom": -0.372, "energy_above_hull_meV_per_atom": 16, "cohesive_energy_eV_per_atom": 5.24, "band_gap_eV": 0.0, "states_at_fermi_level_per_eV_per_atom": 0.48, "unenhanced_sommerfeld_coefficient_mJ_per_K2_per_mol_of_atoms": 1.13, "density_g_per_cm3": 17.9, "volume_Å3_per_atom": 16.29, "magnetic_order": "none", "formation_energy_with_spin_orbit_eV_per_atom": -0.338, "band_gap_with_spin_orbit_eV": 0.0, "states_at_fermi_level_with_spin_orbit_per_eV_per_atom": 0.47, "dimensions_of_bonding": 3, "is_polar": false, "nearest_neighbours_Å": {"Pt–In": 2.82, "Pt–Pt": 2.84, "Pt–Sb": 2.84}, "neighbours": {"Pt1": "4 Sb at 2.84 Å and 8 Pt at 2.85 Å [cuboctahedron]", "Pt2": "4 In at 2.82 Å and 8 Pt (4 at 2.84 and 4 at 2.85 Å) [cuboctahedron]", "Pt3": "8 Pt (4 at 2.84 and 4 at 2.85 Å) and 4 In at 2.85 Å [cuboctahedron]", "Pt4": "8 Pt (6 at 2.84 and 2 at 2.85 Å), 2 Sb at 2.85 Å and 2 In at 2.87 Å [cuboctahedron]", "In": "12 Pt (4 at 2.82, 4 at 2.85 and 4 at 2.87 Å) [cuboctahedron]", "Sb": "12 Pt (4 at 2.84 and 8 at 2.85 Å) [cuboctahedron]"}, "shortest_distances_of_other_pairs_Å": {"In–In": 3.94}, "lowest_mixture_of_other_formulas": [{"formula": "Pt8In2Sb", "space_group": "P4/mmm", "share_of_atoms": 0.917, "formation_energy_eV_per_atom": -0.424, "structure_is_by_analogy": true}, {"formula": "Pt", "share_of_atoms": 0.083}], "energy_above_that_mixture_meV_per_atom": 16}, "notes_on_the_results": {"notes": ["The relaxed crystal is itself among the listed phases, one from Alexandria.", "No lower state came from starting with parallel spins."]}, "run_times": {"relaxation_and_ground_state": ["The learned potential PET-MAD, first guess at the structure, which DFT may not use (12 atoms): 14 s on 4 vCPUs (AMD EPYC).", "Our DFT code, r²SCAN single point, 5 runs (12 atoms): from 10 s (144 k-points, light settings) to 19 s (432 k-points) on 4 vCPUs (AMD EPYC), summing to 74 s.", "Our DFT code, r²SCAN relaxation (12 atoms, 243 k-points, 4 steps): 12 s on 16 vCPUs (AMD EPYC).", "Our DFT code, r²SCAN single point with band energies (12 atoms, 256 k-points, bands at 115 k-points): 11 s on 16 vCPUs (AMD EPYC).", "Our DFT code, r²SCAN single point with density of states (12 atoms, 147 k-points, 1,176-point k-mesh for the density of states): 12 s on 16 vCPUs (AMD EPYC).", "Our DFT code, r²SCAN+SOC single point with density of states (12 atoms, 147 k-points, 1,176-point k-mesh for the density of states): 20 s on 16 vCPUs (AMD EPYC).", "Together these used 21 vCPU-minutes."]}}